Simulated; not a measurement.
{"material": "amorphous Al₂O₃", "defect": "Si in place of Al", "method": "These results are calculated by density functional theory, in the hybrid HSE06 unless a key names another functional. The film is modelled by 6 periodic cells, with no surface, which were chosen from 8 for a low energy and a wide gap. First the learned potential PET-MAD-S 1.6 quenched them from the melt at about 60 K/ps, with springs to keep hot anions from pairing. r²SCAN then aged each by keeping whichever of over 100 local disturbances lowered it, and r²SCAN+rVV10 relaxed it to zero stress. Plain r²SCAN then relaxed its atoms once more. Each site is a random Al atom of a cell. The film only relaxes about the defect, and isn't melted or annealed with it, so an impurity that was there during growth may be bonded otherwise. Our plane-wave PAW DFT code relaxed each charge at fixed volume and spin, first in r²SCAN (500 eV) from distorted starts and from the neighbouring charges' structures, and then in HSE06 (450 eV) from the best of those, at the k-point (¼, ¼, ¼), with Γ too for the band edges. Spin–orbit coupling and zero-point motion are left out. Charged cells have Kumagai and Oba's correction, and vertical levels that of Gake et al., both in our own code, with the film's dielectric constants from perturbation theory in r²SCAN, at Γ in one to three of its cells.", "known_error": "In our tests, mostly on vacancies, H and main-group guests in oxides and nitrides, a site's thermodynamic level in HSE06 moved by 0.05 eV in VASP at the same structures (root mean square), by 0.2 in a cell four times as large, and by 0.2 with 60% more starts, which moved a mean of six sites by 0.1. Most hardly moved, and a few by 1 eV or more. Those starts moved HSE06's vertical levels by 0.4 eV, and formation energies in both HSE06 and r²SCAN by 0.2, apart from two sites in Si₃N₄. Where we compared them, HSE06's gaps of such cells lay from about 1.5 eV under measured ones (SiO₂ and AlN) to about 1 over (Nb₂O₅), so whether a level near an edge is in a real film's gap isn't settled.", "check_against_measurements": "In HSE06, eleven vertical levels in amorphous oxides were 0.9 eV from measured absorption, photoemission and detrapping energies (root mean square), which misses our bar of 0.6, though an absorption also has the attraction that these leave out. The error in a change was 1.2 eV, against 2.1 for predicting none. HSE06's thermodynamic levels in two silicate glasses failed against redox potentials in melts: under 80% of pairs were in order, and changes were worse than predicting none. A melt compensates each charge and these cells don't, and the errors follow the defect's charge, by about 1 eV for each unit.", "definitions": "A level is the Fermi level at which two relaxed charges are equal in energy, whatever barrier lies between them. A vertical level keeps the atoms of its first charge, and has no attraction between electron and hole. Each method's edges are its own highest filled and lowest empty levels of the same cell with nothing added. They can be tail states, and they and the film's own traps can lie on the miscoordinated atoms that a fast quench leaves. U is the level at which a charge gains an electron less that at which it loses one. It is given only at sites where every carrier is on or beside the defect, and the spin on the Si changes in both steps with no bond between anions made or broken, so its mean needn't be the difference of the mean levels. A carrier counts as spread if under about half of it lies in a sphere of 15 atoms' volume. So small a cell can't hold a shallow, hydrogen-like state. A state with no unpaired electron is spin-restricted. Each method has its own state of each charge, which is the lowest that it found, except that one with a spread carrier has to be 0.7 eV lower to count, and one with a carrier trapped elsewhere 0.5 eV. Charges that weren't tried can be lower, as the film itself can trap further carriers. A bond is any contact within 0.45 Å of the covalent radii's sum that no third atom bridges at over 80°. Formation energies have the Fermi level at the method's own valence edge, and exchange atoms with Si and fcc Al. They leave out what the glass itself gained, where undoing the defect shows a gain. If the Si held all the change, its formal valence would be the charge plus 3.", "charges_tried": ["+1", "0", "−1"], "sites": 6, "levels": [{"charges": "+1/0", "above_valence_edge_in_hse06_ev": {"mean": 5.24, "standard_deviation": 0.37, "sites": 6}, "below_conduction_edge_in_hse06_ev": {"mean": 0.23, "standard_deviation": 0.4, "sites": 6}, "above_valence_edge_by_site_in_hse06_ev": [5.46, 4.68, 5.47, 5.38, 4.86, 5.57], "above_valence_edge_where_all_carriers_are_on_or_beside_the_defect_in_hse06_ev": {"mean": 5.28, "standard_deviation": 0.4, "sites": 4}, "above_valence_edge_in_r2scan_ev": {"mean": 4.31, "standard_deviation": 0.35, "sites": 6}, "notes_on_hse06": ["At 2 of the 6 sites a carrier lies mainly on the film's atoms beyond the defect's first neighbours at charge 0, in a trap that the film has anyway or that the defect made.", "At 1 of the 6 sites it lies above the conduction edge, so charge 0 is at best metastable."]}, {"charges": "0/−1", "above_valence_edge_in_hse06_ev": {"mean": 4.28, "standard_deviation": 0.6, "sites": 6}, "below_conduction_edge_in_hse06_ev": {"mean": 1.19, "standard_deviation": 0.58, "sites": 6}, "above_valence_edge_by_site_in_hse06_ev": [5.1, 4.37, 3.74, 3.65, 3.97, 4.84], "above_valence_edge_where_all_carriers_are_on_or_beside_the_defect_in_hse06_ev": {"mean": 4.15, "standard_deviation": 0.56, "sites": 4}, "above_valence_edge_in_r2scan_ev": {"mean": 3.47, "standard_deviation": 0.6, "sites": 6}, "notes_on_hse06": ["At 2 of the 6 sites a carrier lies mainly on the film's atoms beyond the defect's first neighbours at charge 0, in a trap that the film has anyway or that the defect made."]}, {"charges": "+1/−1", "above_valence_edge_in_hse06_ev": {"mean": 4.76, "standard_deviation": 0.38, "sites": 6}, "below_conduction_edge_in_hse06_ev": {"mean": 0.71, "standard_deviation": 0.38, "sites": 6}, "above_valence_edge_by_site_in_hse06_ev": [5.28, 4.53, 4.6, 4.52, 4.41, 5.2], "above_valence_edge_in_r2scan_ev": {"mean": 3.89, "standard_deviation": 0.38, "sites": 6}}], "vertical_levels": [{"from_charge": "0", "to_charge": "+1", "above_valence_edge_in_hse06_ev": {"mean": 2.71, "standard_deviation": 0.42, "sites": 4}, "below_conduction_edge_in_hse06_ev": {"mean": 2.73, "standard_deviation": 0.5, "sites": 4}, "above_valence_edge_by_site_in_hse06_ev": [null, 2.16, 3.07, 2.61, null, 3.01], "notes_on_hse06": ["At 2 of the 6 sites there is no value, as a carrier lay away from the defect, the orbital nearest the gap wasn't the defect's, the changed state wasn't found on it, or a calculation failed. The mean leaves such sites out."]}, {"from_charge": "0", "to_charge": "−1", "above_valence_edge_in_hse06_ev": {"mean": 6.24, "sites": 1}, "below_conduction_edge_in_hse06_ev": {"mean": -0.69, "sites": 1}, "above_valence_edge_by_site_in_hse06_ev": [null, 6.24, null, null, null, null], "notes_on_hse06": ["At 5 of the 6 sites there is no value, as a carrier lay away from the defect, the orbital nearest the gap wasn't the defect's, the changed state wasn't found on it, or a calculation failed. The mean leaves such sites out.", "At 1 of the 6 sites it lies within the conduction band."]}, {"from_charge": "−1", "to_charge": "0", "above_valence_edge_in_hse06_ev": {"mean": 1.38, "standard_deviation": 0.64, "sites": 6}, "below_conduction_edge_in_hse06_ev": {"mean": 4.08, "standard_deviation": 0.69, "sites": 6}, "above_valence_edge_by_site_in_hse06_ev": [1.89, 1.11, 0.61, 1.06, 1.23, 2.38]}], "u_by_charge_in_hse06_ev": {"0": {"mean": -1.13, "standard_deviation": 0.72, "sites": 4}}, "states_in_hse06": [{"charge": "+1", "sites_where_it_is_the_lowest_of_the_charges_tried_somewhere_in_the_gap": 6, "sites_by_unpaired_electrons": {"0": 6}, "bonds_of_the_added_Si": {"O": {"mean_number": 4.5, "mean_length_angstrom": 1.7}}, "formation_energy_in_r2scan_ev": {"mean": -0.71, "standard_deviation": 0.37, "sites": 6}}, {"charge": "0", "sites_by_where_its_carriers_lie": {"on or beside the defect": 4, "some trapped elsewhere in the film": 2}, "sites_where_it_is_the_lowest_of_the_charges_tried_somewhere_in_the_gap": 0, "sites_by_unpaired_electrons": {"1": 6}, "sites_by_element_with_most_spin": {"Si": 4, "Al": 2}, "the_guests_spin_and_bonds_are_of": "the 4 of these sites with no carrier elsewhere", "spin_on_the_added_Si_where_the_state_has_unpaired_electrons": {"mean": 0.46, "standard_deviation": 0.1, "sites": 4}, "bonds_of_the_added_Si": {"O": {"mean_number": 4.2, "mean_length_angstrom": 1.78}}, "formation_energy_in_r2scan_ev": {"mean": 3.6, "standard_deviation": 0.39, "sites": 6}}, {"charge": "−1", "sites_by_where_its_carriers_lie": {"on or beside the defect": 6}, "sites_where_it_is_the_lowest_of_the_charges_tried_somewhere_in_the_gap": 6, "sites_by_unpaired_electrons": {"0": 6}, "bonds_of_the_added_Si": {"O": {"mean_number": 3.0, "mean_length_angstrom": 1.7}, "Al": {"mean_number": 0.8, "mean_length_angstrom": 2.48}}, "formation_energy_in_r2scan_ev": {"mean": 7.07, "standard_deviation": 0.66, "sites": 6}}], "film": {"cells": 6, "atoms_in_a_cell": {"Al": 44, "O": 66}, "atoms_of_all_its_cells_by_number_of_bonds_in_r2scan": {"Al": {"4": 123, "5": 122, "6": 19}, "O": {"2": 13, "3": 342, "4": 41}}, "density_in_r2scan_rvv10_g_per_cm3": 3.18, "static_dielectric_constant_in_r2scan": 7.95, "electronic_dielectric_constant_in_r2scan": 2.79, "gap_in_hse06_ev": 5.46, "gap_in_r2scan_ev": 4.36, "cells_found_to_trap_one_hole_stably_with_nothing_added_in_hse06": "6 of 6", "level_of_that_hole_above_valence_edge_in_hse06_ev": {"mean": 0.62, "standard_deviation": 0.25, "sites": 6}, "cells_found_to_trap_one_electron_stably_with_nothing_added_in_hse06": "0 of 6"}, "run_times": ["a batch of r²SCAN relaxations in our DFT code, 76 runs (110 atoms): 11 to 562 s each on 16 vCPUs (AMD EPYC, Intel Xeon).", "a batch of r²SCAN single points in our DFT code, 6 runs (110 atoms): 9 to 12 s each on 16 vCPUs (AMD EPYC).", "a batch of HSE06 relaxations in our DFT code, 30 runs (110 atoms): 38 to 524 s each on 16 vCPUs (AMD EPYC).", "a batch of HSE06 single points in our DFT code, 12 runs (110 atoms): 19 to 214 s each on 16 vCPUs (AMD EPYC)."]}